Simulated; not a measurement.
{"formula": "TiAgAuIn", "space_group": "I-4m2", "property": "orbital make-up of the electronic states", "method": {"name": "r²SCAN, with Löwdin's projections of the states", "program": "our DFT code", "known_error": "In our tests on 61 crystals, our DFT code and VASP agreed within 0.05 eV on a centre and 1 point on a share nine times in ten, but another choice of orbitals often changes a share by 10 to 60% of itself, and typically moves a centre by 0.1 eV, or by 0.3 for an early metal's d and 0.7 for a metal's p."}, "notes": ["Our DFT code projects the states on free atoms' orbitals, made orthogonal by Löwdin's method, and our own script averages over energy, so counts and shares are approximate.", "A shell's centre is the mean energy of the middle 80% of its filled states, over all its element's atoms, and its marks are the means around their 10% and 90% points. Its count includes its share of the bonds, so a formally empty shell has one too.", "Energies are from the Fermi level, and states are counted down to −12 eV, or −17 for Ti 3d, In 5s and In 5p. A shell may have gaps between its marks, so its centre is a mean and needn't be a level. Weight in a distant band can pull a mark far out, and the centre too.", "Densities of states are of both spins, and are converged to about 5%, except beside narrow peaks and in dips. Those at the Fermi level are averaged over about 0.1 eV, so beside a steep edge they take in its tail.", "The rest of the states lies in shells that aren't named, such as most elements' outer s, or in no orbital, as between the atoms. Most metals' empty p shells aren't projected on, so their neighbours' counts and shares take in part of that weight.", "These states are calculated without spin–orbit coupling, which would split Au 5d and In 5p."], "caution": "The crystal's structure or ground state is in some doubt; see the notes after the results.", "structure": {"cell": {"a": 4.569, "c": 6.923}, "sites": [["Ti", "2a", 0, 0, 0], ["Ag", "2c", 0, 0.5, 0.25], ["Au", "2d", 0, 0.5, 0.75], ["In", "2b", 0, 0, 0.5]], "relaxed_in": "r²SCAN", "starting_structure": "a calculated one from the Open Quantum Materials Database"}, "values": {"filled_shells": {"Ti 3d": {"electrons_per_atom": 2.9, "centre_eV": -1.88, "lower_mark_eV": -5.9, "upper_mark_eV": -0.3}, "Ag 4d": {"electrons_per_atom": 9.8, "centre_eV": -5.72, "lower_mark_eV": -6.6, "upper_mark_eV": -4.6}, "Au 5d": {"electrons_per_atom": 9.6, "centre_eV": -5.49, "lower_mark_eV": -6.5, "upper_mark_eV": -4.2}, "In 5s": {"electrons_per_atom": 1.3, "centre_eV": -6.87, "lower_mark_eV": -9.0, "upper_mark_eV": -2.5}, "In 5p": {"electrons_per_atom": 2.8, "centre_eV": -3.64, "lower_mark_eV": -7.0, "upper_mark_eV": -1.0}}, "states_at_the_fermi_level_per_eV_per_atom": 0.42, "mean_states_per_eV_per_atom_in_ranges_from_the_fermi_level": {"−1.5 to 0 eV": 0.47, "−0.3 to 0 eV": 0.36, "0 to 0.3 eV": 0.57, "0 to 1.5 eV": 1.02}, "shares_at_the_fermi_level_percent": {"Ti 3d": 69, "In 5p": 12, "Au 5d": 6, "Ag 4d": 2, "In 5s": 1, "the rest": 10}, "states_at_the_fermi_level_per_eV_per_atom_of_its_element": {"Ti 3d": 1.15, "Ag 4d": 0.037, "Au 5d": 0.11, "In 5s": 0.014, "In 5p": 0.21}}, "ground_state": {"method": "r²SCAN", "program": "our DFT code", "energy_above_hull_meV_per_atom": 93, "magnetic_order": "antiferromagnetic"}, "notes_on_the_results": {"notes": ["Within 1.5 eV of the Fermi level the density of states, per eV and atom and averaged over about 0.1 eV, is highest (1.67) at +0.55 eV. It stays above half of that from +0.33 to +1.28 eV. Within 1.5 eV of the Fermi level it is lowest (0.28) at −0.30 eV.", "The remaining notes are on the crystal's structure and ground state.", "The crystal's relaxation began in space group F-43m with 4 atoms in the primitive cell, and didn't keep that symmetry.", "Only some starts reach its moments, and DFT often gives such a metal moments that the real one lacks, so this one's may not be real."]}, "run_times": {"this_property": ["Our DFT code, r²SCAN single point with density of states (8 atoms, 320 k-points, 2,250-point k-mesh for the density of states, spin-polarised): 38 s on 16 vCPUs (Intel Xeon)."]}}